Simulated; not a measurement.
{"formula": "MgCl2", "space_group": "P-3m1", "property": "electronic permittivity and Born charges", "method": {"name": "HSE06 perturbation theory, with the ions held, on the structure from r²SCAN+rVV10", "program": "dft", "known_error": "In our tests of HSE06 on 19 crystals without moments, the electronic permittivity was typically 2% from the measured one, and at worst 35% too low."}, "notes": ["The indices and the reflectance, at normal incidence, hold well below the gap and above the vibrations, and the polarisability is by Clausius and Mossotti's relation. A single permittivity is a mean over directions, and the single index and the reflectance follow from the mean electronic permittivity. The principal indices are listed lowest first, and the birefringence is their spread.", "Tensors have x along a and y in the plane of a and b, and a Born tensor is that of the atom at its site's listed position, with a row for each direction of the field.", "The structure's stability wasn't tested in HSE06.", "The remaining notes are on the crystal's structure and ground state.", "The gap of a halide in r²SCAN+rVV10 is typically 25 to 35% too narrow, by our tests."], "values": {"electronic_permittivity": 2.76, "refractive_index": 1.66, "principal_refractive_indices": [1.613, 1.683, 1.683], "birefringence": 0.07, "reflectance_below_the_gap": 0.062, "electronic_polarisability_Å3_per_formula_unit": 5.84, "electronic_permittivity_tensor": [[2.83, 0, 0], [0, 2.83, 0], [0, 0, 2.6]], "born_charges_e": [{"site": "Mg", "mean": 2.04, "tensor": [[2.28, 0, 0], [0, 2.28, 0], [0, 0, 1.56]]}, {"site": "Cl", "mean": -1.02, "tensor": [[-1.14, 0, 0], [0, -1.14, 0], [0, 0, -0.78]]}]}, "measured": ["Measured on MgCl2 (chloromagnesite): refractive index 1.675 (at 589 nm, single value).", "Measured on MgCl2 (chloromagnesite): refractive index 1.675 (at 589 nm, single tabulated index).", "Measured on MgCl2 (hexagonal): refractive index 1.59 (at 589 nm, lower of two listed values)."], "structure": {"cell": {"a": 3.622, "c": 5.83}, "sites": [["Mg", "1a", 0, 0, 0], ["Cl", "2d", "1/3", "2/3", 0.2347]], "relaxed_in": "r²SCAN+rVV10", "starting_structure": "a measured one from the Crystallography Open Database"}, "ground_state": {"method": "r²SCAN+rVV10", "program": "dft", "energy_above_hull_meV_per_atom": 0, "magnetic_order": "none"}, "run_times": {"this_property": ["HSE06 single point (3 atoms, 48 k-points): 6 s on 16 vCPUs (Intel Xeon).", "HSE06 DFPT permittivity and Born charges with their ground state (3 atoms, 48 k-points, further k-points of its own for the field's response): 9 s on 16 vCPUs (Intel Xeon).", "Together these used 4.0 vCPU-minutes."]}}